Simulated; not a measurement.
{"step": "Cu(P(CH3)3)(Cp)* → Cu(cyclo[CCHCHCHCH])(P(CH3)3)* + H*", "covered_by": "(Cp)*, 6 in the cell, or 3.3 a nm²", "abbreviations": {"Cp": "cyclopentadienyl, C5H5"}, "face": "θ-CuAl₂(001)", "about": "Part of a network of reactions for the thermal atomic layer deposition of CuAl2 on itself. The slab was cut from the crystal at rev-vdW-DF2's lattice (a = 6.044, c = 4.870 Å), and is 7.1 Å thick, with its lowest 55% of atoms held and Al outermost. In rev-vdW-DF2 it had the lowest surface energy of 29 endings of 9 low-index faces that aren't polar, each in its smallest cell, at chemical potentials midway between those of the film's equilibria with its two neighbouring solids. In rev-vdW-DF2's tests of this slab with Cl, CO and an adatom, a finer k-mesh than the energies' moved an energy of adsorption by up to 0.07 eV (5.8%), a wider cell (where the site was the same) by 0.02 eV (1.8%), and more held layers by 0.10 eV (8.0%), where the percentages are of those energies' mean size. The film is taken to be this form of the crystal, though it may grow in another, or be amorphous.", "method": "Plane-wave PAW DFT in our DFT code. rev-vdW-DF2 made the structures and vibrations, from starts that learned potentials proposed, and r²SCAN+rVV10, optB88-vdW and RPBE are single points on those structures. optB88-vdW is close kin to rev-vdW-DF2, so their agreement shows little. RPBE has no dispersion, so it binds large fragments too weakly, to the slab and to each other. A star marks what is adsorbed. Energies are electronic, with no zero-point energy unless they say so. PET-MAD ran with D3 dispersion. The slab is Al80Cu30, with its lowest 60 atoms held, in a cell of 1.83 nm² by 27.5 Å, with a dipole correction. Its k-mesh is 2×2 shifted for structures and 3×3 for energies, which are extrapolated from a Gaussian smearing of 0.2 eV. Each energy had a search for lower electronic states. rev-vdW-DF2's also tested for a magnet, and the other methods have spin only where it found one. In a bond or a structure the slab's atoms are marked (s) and the layer's (l), and z is from the slab's highest atom under the layer alone. Atoms count as bonded within 1.22 times the sum of their covalent radii plus 0.1 Å, and hollows of different stacking aren't told apart. Wavenumbers are with the slab held still, so by the reduced mass the stretch of a bond to one of its atoms is too low, by up to about half where that atom is much the lighter. The layer is held still too, so the stretch of a heavy atom's bond to one of its light atoms can be several times too low. The layer's copies are spectators, and whatever the equation names is added to them. Every structure has that same count, which stay whole on the slab but are arranged anew, and its energy is taken against the layer alone, as its own search arranged it, which needn't be the lowest way. What is added can squeeze the spectators into the rest of a small cell, which can cost more than on a wide face at this coverage. Only a metal atom that is added, bare or in a complex, may bond to spectators, and not if one of its ligands is their like. Any other bond to one counts as another species, and so as another step. Whether such a layer would form, or last at a process's temperature, isn't tested here. Each reactant and product is at its lowest found, in a cell of its own with the whole layer. But Cu(P(CH3)3)(Cp)* was sought by landing the free molecule, so a lower form may lie behind a barrier. A path may pass through such a form, and the values still count from the given one.", "the_layer_alone_in_rev-vdW-DF2": {"copies_by_their_bonds": {"C to 1 Al (×3)": 3, "C to 1 Al": 2, "C to 1 Al (×2)": 1}}, "search": "The learned potential PET-MAD began 18 scans and 40 guesses with the bonds half made, tried tops in 80 further arrangements of the spectators, and refined the lowest. DFT tried 3 of its lowest paths, and a lower one may exist. Moves between sites, of the spectators too, are taken to be faster than the step.", "known_errors": ["Against 15 barriers of small molecules on Ru, Rh, Ir and NiAl, derived from measurements (three are those of functionals that match molecular beams, one of them RPBE), the mean absolute error was 0.41 eV (46% of the mean size) in rev-vdW-DF2, 0.50 (55%) in r²SCAN+rVV10, 0.35 (39%) in optB88-vdW and 0.16 (18%) in RPBE. On average rev-vdW-DF2 put the 7 from the gas 0.56 eV (77%) too low, the 5 splittings on the surface 0.29 eV (31%) too low and the 3 recombinations 0.28 eV (22%) too high. In rev-vdW-DF2, 29 differences between them of over 0.2 eV (0.87 on average) were 58% off, and 86% had the right sign. So rev-vdW-DF2 missed our pass mark (0.2 eV and 25%, with differences under 50% off and 85% right in sign). RPBE met it. Trends between faces are barely tested. No measured case had a halogen, a precursor or a large ligand, or was on Mo or a silicide.", "In all 26 whole reactions that were checked against tabulated enthalpies (of metal halides, carbonyls and RuO₄), all four methods put the way from the gaseous precursor to the film too far uphill, by a mean 1.6 to 1.9 eV a molecule (47% to 57% of the mean size). Their spread doesn't show this error, and how it's shared among the steps is unknown.", "That check is of clean faces. Among spectators only two values were checked, water's binding among O on Ru and CO's barrier to burning among O on Rh (with 0.44 of a layer, against the measured 0.5), and the mean absolute error was 0.18 eV (20% of the mean size) in rev-vdW-DF2, 0.33 (37%) in r²SCAN+rVV10, 0.18 (21%) in optB88-vdW and 0.27 (30%) in RPBE. These are too few for a pass.", "A lower arrangement may exist. A fragment that is no step's reactant has seldom had such a start.", "Of 161 random states and tops on covered faces, a search twice as long from another seed found one lower by over 0.1 eV for 29 (18%), by 1.12 eV at most, and only a higher one for 25. It found one for 1 of the 2 that had none.", "In 14 random cases with no spin in the narrower cells, VASP's r²SCAN+rVV10 gave the saddles' heights over their two ends within 0.008 eV of this program's on average (1.0% of their mean size), and 0.04 eV at worst."], "outcome": "The top is a saddle that was converged on DFT's forces, with a negative curvature along its mode. DFT relaxations from its two sides gave the structures before and after it. Those could stop at 0.05 eV/Å, so either may be a shelf and no true minimum.", "top_above_the_reactants_eV": {"covered": {"rev-vdW-DF2": 0.99, "r²SCAN+rVV10": 0.99, "optB88-vdW": 0.94, "RPBE": 2.3, "range": "1.36 eV, 104% of their mean size (0.05 eV without RPBE)"}, "clean": {"rev-vdW-DF2": 1.05, "r²SCAN+rVV10": 0.99, "optB88-vdW": 1.09, "RPBE": 0.98}}, "top_above_the_free_molecule_eV": {"covered": {"rev-vdW-DF2": 0.28, "r²SCAN+rVV10": 0.28, "optB88-vdW": -0.05, "RPBE": 2.79, "range": "2.84 eV, 334% of their mean size (0.33 eV without RPBE)", "signs": "differ"}, "clean": {"rev-vdW-DF2": -0.72, "r²SCAN+rVV10": -0.79, "optB88-vdW": -0.85, "RPBE": 0.52}}, "rise_of_the_top_from_the_clean_face_eV": {"rev-vdW-DF2": 1.0, "r²SCAN+rVV10": 1.07, "optB88-vdW": 0.8, "RPBE": 2.28, "range": "1.48 eV, 115% of their mean size (0.27 eV without RPBE)", "signs": "agree"}, "rates": {"about": "By transition-state theory, at kT/h over the highest in free energy of the top and the two sides, with no tunnelling, diffusion or count of equivalent paths. Where two fragments meet, a constant is per site, and is to be multiplied by both coverages. The adsorbate's atoms vibrate harmonically on a rigid slab, with imaginary modes and those under 50 cm⁻¹ raised to that, which understates the entropy of what is loosely bound. They leave out the layer's own vibrations and the entropy of its arrangements. The products apart have no energy here, so no rise to them is counted.", "°C": [200, 300, 400], "forward": {"rev-vdW-DF2_zero_point_change_to_the_top_eV": -0.18, "rev-vdW-DF2_prefactor_over_the_top_at_300_°C_per_s": "1.2e+11", "log10_rate_constant_per_s": {"rev-vdW-DF2": [2.4, 3.9, 5.0], "r²SCAN+rVV10": [2.4, 3.9, 5.0], "optB88-vdW": [2.9, 4.4, 5.4], "RPBE": [-11.6, -7.6, -4.8], "range": [14.5, 12.0, 10.2], "range_without_RPBE": [0.5, 0.5, 0.4]}}, "from_the_gas": {"about": "Of an ideal gas that is trapped at every collision, and then either leaves or takes this step, on 15 sites a nm². It assumes a free way to where the path begins, which may be a ready hole in the layer, so the real chance may be orders of magnitude lower.", "collisions_per_site_and_s_at_10_Pa": [5600.0, 5100.0, 4700.0], "log10_chance_per_collision_if_the_way_in_is_free": {"rev-vdW-DF2": [-8.2, -7.8, -7.4], "r²SCAN+rVV10": [-8.2, -7.8, -7.4], "optB88-vdW": [-4.6, -4.8, -4.9], "RPBE": [-34.9, -29.8, -26.2], "range": [30.3, 25.0, 21.3], "range_without_RPBE": [3.6, 3.0, 2.5]}}}, "in_rev-vdW-DF2": {"apart": {"Cu(P(CH3)3)(Cp)*": "it lies clear of the slab"}, "along_the_path": {"before": {"eV_against_the_top_on_the_structures_mesh": -0.87, "parting_C15–H16_Å": 1.1, "bonded": "Cu to 2 Al"}, "top": {"eV_against_the_top_on_the_structures_mesh": 0.0, "parting_C15–H16_Å": 1.63, "bonded": "Cu to 2 Al; C to 1 Al; H to 2 Al"}, "after": {"eV_against_the_top_on_the_structures_mesh": -0.69, "parting_C15–H16_Å": 2.83, "bonded": "Cu to 2 Al; C to 1 Al; H to 2 Al"}}, "at_the_top": {"bonds_to_the_slab_Å": {"Cu1–Al(s)": [2.44, 2.48], "C15–Al(s)": [2.05], "H16–Al(s)": [1.98, 2.02]}, "own_bonds_Å": {"Cu1–P6": 2.26, "C2–P6": 1.83, "P6–C7": 1.83, "P6–C11": 1.83, "Cu1–C15": 2.2, "C15–C17": 1.46, "C17–C19": 1.4, "C19–C21": 1.42, "C15–C23": 1.46, "C21–C23": 1.39}, "bader_charge_e": -1.7, "bader_charges_e": {"Cu1": -0.33, "C2": -0.54, "P6": 1.55, "C7": -0.53, "C11": -0.53, "C15": -0.72, "C17": -0.12, "C19": -0.07, "C21": -0.05, "C23": -0.09}, "work_function_eV": {"the_layer_alone": 4.12, "with_it": 4.04}, "wavenumbers_cm-1": "1175i 54 65 73 86 97 112 125 138 156 167 174 195 202 207 215 218 225 264 280 288 334 584 599 654 708 709 718 722 783 803 826 830 832 837 844 867 924 933 939 941 980 1034 1040 1111 1121 1261 1264 1267 1287 1328 1388 1394 1405 1407 1411 1414 1424 1445 2942 2944 2946 3025 3029 3031 3048 3058 3060 3081 3091 3108 3125", "to_the_nearest_spectators_Å": ["H18–H(l) 1.82", "Cu1–H(l) 2.26", "C23–H(l) 2.34"], "structure_Å": "Cu1 0.00 0.00 1.70; C2 2.98 -0.27 3.54; H3 3.33 0.77 3.57; H4 3.41 -0.80 4.40; H5 3.34 -0.72 2.61; P6 1.15 -0.25 3.62; C7 0.90 1.02 4.92; H8 1.22 2.00 4.54; H9 -0.16 1.08 5.19; H10 1.50 0.76 5.81; C11 0.74 -1.80 4.51; H12 1.27 -1.84 5.47; H13 1.02 -2.68 3.91; H14 -0.34 -1.83 4.69; C15 -2.02 0.86 1.76; H16 -3.28 1.15 0.78; C17 -2.18 -0.15 2.81; H18 -2.24 -1.22 2.64; C19 -2.35 0.49 4.04; H20 -2.51 -0.01 5.00; C21 -2.28 1.89 3.83; H22 -2.40 2.66 4.60; C23 -2.08 2.13 2.48; H24 -2.03 3.10 2.00; Al(s) -1.50 0.56 -0.20; Al(s) 1.20 -0.31 -0.41; Al(s) -4.62 -0.09 -0.10; Al(s) -3.75 2.55 -0.53; H(l) -3.18 -2.57 1.86; H(l) 0.22 2.21 2.13; H(l) -4.40 1.90 2.62"}}, "notes": ["Cu(P(CH3)3)(Cp)* is bound differently on the clean face (Cu to 3 Al; C to 1 Al), so the two faces' values are of unlike states.", "In RPBE the reactant lies above the free molecule at this structure, so barriers and rates from that state mean little there."], "doubts": ["The barrier to getting through the layer from the gas has no estimate here, and may be what limits this step."], "notes_on_the_results": {"doubts": ["The top, with the layer, moves an atom of the slab by about 0.81 Å, so it doesn't simply lie on the face as that was cut."]}, "run_times": ["a search for a fragment's layers with the learned potential PET-MAD (260 atoms): 10,960 s on 16 vCPUs (AMD EPYC).", "anneals by molecular dynamics, and relaxations with a learned potential, and not DFT (170 atoms): 39 s on one shared H100.", "relaxations with a learned potential, and not DFT (170 atoms): 2 s on one shared H100.", "rev-vdW-DF2 relaxation of a slab in our DFT code, 5 runs (170 atoms): 253 to 1,530 s each on 16 vCPUs (AMD EPYC, Intel Xeon).", "rev-vdW-DF2 single point on a slab in our DFT code, with a search for lower electronic states, 3 runs (170 atoms): 78 to 328 s each on 16 vCPUs (AMD EPYC, Intel Xeon).", "a search for a fragment's poses with the learned potential PET-MAD (134 atoms): 1,659 s on 16 vCPUs (Intel Xeon).", "a search for a step's saddles with the learned potential PET-MAD, 2 runs (134 to 194 atoms): 1,511 to 2,168 s each on 16 vCPUs (AMD EPYC, Intel Xeon).", "a search for a fragment's poses among spectators with the learned potential PET-MAD (194 atoms): 4,506 s on 16 vCPUs (Intel Xeon).", "rev-vdW-DF2 search for a saddle and its ends in our DFT code, with the learned potential PET-MAD choosing the steps (194 atoms): 3,872 s on 16 vCPUs (Intel Xeon).", "r²SCAN+rVV10 single point on a slab in our DFT code, with a search for lower electronic states, 2 runs (170 to 194 atoms): 218 to 243 s each on 16 vCPUs (AMD EPYC).", "optB88-vdW single point on a slab in our DFT code, with a search for lower electronic states, 2 runs (170 to 194 atoms): 109 to 145 s each on 16 vCPUs (AMD EPYC, Intel Xeon).", "RPBE single point on a slab in our DFT code, with a search for lower electronic states, 2 runs (170 to 194 atoms): 87 to 91 s each on 16 vCPUs (AMD EPYC).", "a run of our DFT code that needed more memory (194 atoms): 289 s on 16 vCPUs (AMD EPYC).", "rev-vdW-DF2 single point on a slab in our DFT code, with a search for lower electronic states (194 atoms): 313 s on 32 vCPUs (Intel Xeon).", "rev-vdW-DF2 force constants of an adsorbate by finite differences in our DFT code, 4 runs (194 atoms): 972 to 1,204 s each on 16 vCPUs (AMD EPYC)."]}